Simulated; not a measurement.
{"material": "β-Al₁.₂₅Ga₀.₇₅O₃/β-Al₁.₂₅In₀.₂₅Ga₀.₅O₃ on β-Al₁.₂₅Ga₀.₇₅O₃(001)", "family": "junctions of β-Ga₂O₃'s alloys", "design": {"substrate": "beta-Al1.25Ga0.75O3", "face": "001", "first": "beta-Al1.25Ga0.75O3", "second": "beta-Al1.25In0.25Ga0.5O3"}, "junction": "β-Al₁.₂₅Ga₀.₇₅O₃/β-Al₁.₂₅In₀.₂₅Ga₀.₅O₃ on β-Al₁.₂₅Ga₀.₇₅O₃(001)", "structure": "β-gallia", "substrate": "β-Al₁.₂₅Ga₀.₇₅O₃", "face": "(001)", "method": {"program": "dft", "version": "0.2.0 for most permittivities and relaxations of superlattices", "settings": "PAW at 520 eV. Each layer is relaxed in r²SCAN as a strained bulk crystal. Its band edges are those of a dielectric-dependent hybrid, which is PBE0 with its share of exact exchange set once to the inverse of the layer's electronic permittivity in r²SCAN. r²SCAN adds the shifts from a finer k-mesh and from spin–orbit coupling. The potentials at the atoms of an r²SCAN superlattice line up the two layers, whose middles are held while the interfaces relax, and the barriers are the mean of its two interfaces'."}, "check_against_measurements": {"summary": "The barrier for electrons was compared with 10 measured junctions of β-(Al,Ga)₂O₃ on β-Ga₂O₃ (Bhuiyan et al., 2020, 2021 and 2023; Wakabayashi et al., 2018), each a valence offset from photoemission plus measured gaps, with up to 52% Al, which was rounded to eighths. Its mean error was 0.07 eV in a value and 0.12 eV in a change between two junctions, but nine of the ten come from one laboratory and are uncertain by 0.15 to 0.2 eV, and four are on (100), which isn't offered here since its calculated value depends by up to 0.2 eV on where the alloy's cell is cut. The barrier for holes, on which the type of alignment rests, failed its check, and the face's effect, alloys with In or more Al, other substrates and the gaps are unchecked.", "properties": {"barrier for electrons": {"bar": "met", "least_change_taken_as_resolved": "0.2 eV"}}, "failed": {"barrier for holes": "an error in a change of 0.133 eV, against a bar of 0.06 and 0.125 for predicting no change"}}, "warnings": "An alloy is one small ordered cell, the interfaces are undoped, and the atoms don't vibrate. Whether a layer could be grown, or would relax its strain, separate or take another structure, is untested.", "definitions": "The barrier for electrons is the second layer's conduction edge less the first's, and that for holes is the first's valence edge less the second's. Of the four methods, the last is the result, and the only one that the check against measurements speaks of. The substrate only sets the lattice in the plane. Strain is positive under tension, against a lattice that in an alloy is interpolated linearly between calculated ones.", "barriers_from_the_first_layer_into_the_second_eV": {"r²SCAN": {"electrons": -0.504, "holes": 0.006}, "HSE06": {"electrons": -0.529, "holes": -0.011}, "dielectric-dependent hybrid": {"electrons": -0.562, "holes": -0.054}, "that hybrid with spin–orbit coupling": {"electrons": -0.562, "holes": -0.055}}, "calculated_alignment": "between straddling and staggered, as one barrier is under 0.1 eV", "layers": [{"material": "β-Al₁.₂₅Ga₀.₇₅O₃", "is_an_ordered_model_of_an_alloy": true, "strains_along_the_cell_vectors_in_the_plane_percent": [0.0, 0.0], "principal_strains_in_the_plane_percent": [0.0, 0.0], "strain_along_the_growth_percent": -0.11, "mean_bonds_A": {"Al–O": 1.93, "Al–O in tetrahedra": 1.783, "Ga–O in tetrahedra": 1.836}, "electronic_permittivity_r2scan": 3.25, "share_of_exact_exchange": 0.308, "orbitals_of_the_edges_r2scan": {"valence": {"O 2p": 0.981, "Al 3p": 0.006, "Ga 4p": 0.006}, "conduction": {"O 2s": 0.308, "O 2p": 0.065, "Al 3s": 0.233, "Al 3p": 0.005, "Ga 4s": 0.38, "Ga 4p": 0.009}}, "gap_eV": {"r²SCAN": 4.203, "HSE06": 5.343, "dielectric-dependent hybrid": 6.701, "that hybrid with spin–orbit coupling": 6.701}, "structure_before_relaxing_A": {"symbols": ["O", "O", "O", "O", "O", "O", "O", "O", "O", "O", "O", "O", "Al", "Al", "Al", "Al", "Al", "Ga", "Ga", "Ga"], "cell": [[11.975, 0.0, 0.0], [0.0, 2.958, 0.0], [-1.372585, 0.0, 5.521966]], "positions": [[1.824891, 0.0, 0.607416], [7.812391, 1.479, 0.607416], [5.586846, 0.0, 1.419145], [11.574346, 1.479, 1.419145], [9.303506, 0.0, 2.413099], [3.316006, 1.479, 2.413099], [1.29891, 0.0, 3.108867], [7.28641, 1.479, 3.108867], [5.01557, 0.0, 4.102821], [-0.97193, 1.479, 4.102821], [8.777525, 0.0, 4.91455], [2.790025, 1.479, 4.91455], [7.472508, 0.0, 1.733897], [1.485008, 1.479, 1.733897], [3.129907, 0.0, 3.788069], [9.117407, 1.479, 3.788069], [10.61587, 0.0, 1.132003], [4.62837, 1.479, 1.132003], [-0.013455, 0.0, 4.389963], [5.974045, 1.479, 4.389963]]}, "structure_after_relaxing_A": {"symbols": ["O", "O", "O", "O", "O", "O", "O", "O", "O", "O", "O", "O", "Al", "Al", "Al", "Al", "Al", "Ga", "Ga", "Ga"], "cell": [[11.975, 0.0, 0.0], [0.0, 2.958, 0.0], [-1.40248, 0.0, 5.516134]], "positions": [[1.77551, 0.0, 0.654112], [7.805622, 1.479, 0.640788], [5.653427, 0.0, 1.434917], [11.550552, 1.479, 1.408937], [9.306945, -0.0, 2.388745], [3.261224, 1.479, 2.412826], [1.291428, -0.0, 3.087577], [7.324109, 1.479, 3.107372], [4.928849, -0.0, 4.078783], [-1.04264, 1.479, 4.078169], [8.811612, 0.0, 4.920395], [2.761918, 1.479, 4.868961], [7.490085, 0.0, 1.754527], [1.427447, 1.479, 1.753125], [3.104338, -0.0, 3.74991], [9.116916, 1.479, 3.78177], [10.609317, -0.0, 1.13047], [4.616356, 1.479, 1.125934], [-0.029895, 0.0, 4.397177], [5.962082, 1.479, 4.386839]]}}, {"material": "β-Al₁.₂₅In₀.₂₅Ga₀.₅O₃", "is_an_ordered_model_of_an_alloy": true, "strains_along_the_cell_vectors_in_the_plane_percent": [-1.5, -1.56], "principal_strains_in_the_plane_percent": [-1.56, -1.5], "strain_along_the_growth_percent": 1.19, "mean_bonds_A": {"In–O": 2.117, "Al–O": 1.935, "Al–O in tetrahedra": 1.776, "Ga–O in tetrahedra": 1.829}, "electronic_permittivity_r2scan": 3.31, "share_of_exact_exchange": 0.303, "orbitals_of_the_edges_r2scan": {"valence": {"O 2p": 0.976, "Al 3p": 0.012}, "conduction": {"O 2s": 0.277, "O 2p": 0.12, "In 5s": 0.186, "In 5p": 0.009, "Al 3s": 0.144, "Al 3p": 0.015, "Ga 4s": 0.244}}, "gap_eV": {"r²SCAN": 3.704, "HSE06": 4.803, "dielectric-dependent hybrid": 6.084, "that hybrid with spin–orbit coupling": 6.085}, "structure_before_relaxing_A": {"symbols": ["O", "O", "O", "O", "O", "O", "O", "O", "O", "O", "O", "O", "In", "Al", "Al", "Al", "Al", "Ga", "Al", "Ga"], "cell": [[11.975, 0.0, 0.0], [0.0, 2.958, 0.0], [-1.350485, 0.0, 5.636877]], "positions": [[1.827322, 0.0, 0.620056], [7.814822, 1.479, 0.620056], [5.592525, 0.0, 1.448677], [11.580025, 1.479, 1.448677], [9.313163, 0.0, 2.463315], [3.325663, 1.479, 2.463315], [1.311352, 0.0, 3.173562], [7.298852, 1.479, 3.173562], [5.031989, 0.0, 4.1882], [-0.955511, 1.479, 4.1882], [8.797193, 0.0, 5.016821], [2.809693, 1.479, 5.016821], [7.479448, 0.0, 1.769979], [1.491948, 1.479, 1.769979], [3.145067, 0.0, 3.866898], [9.132567, 1.479, 3.866898], [10.6204, 0.0, 1.15556], [4.6329, 1.479, 1.15556], [0.004114, 0.0, 4.481317], [5.991614, 1.479, 4.481317]]}, "structure_after_relaxing_A": {"symbols": ["O", "O", "O", "O", "O", "O", "O", "O", "O", "O", "O", "O", "In", "Al", "Al", "Al", "Al", "Ga", "Al", "Ga"], "cell": [[11.975, 0.0, 0.0], [0.0, 2.958, 0.0], [-1.332719, 0.0, 5.651473]], "positions": [[1.800275, 0.0, 0.642895], [7.950054, 1.479, 0.466997], [5.427953, -0.0, 1.336031], [11.6022, 1.479, 1.467505], [9.525458, 0.0, 2.588711], [3.213148, 1.479, 2.453924], [1.261573, -0.0, 3.165742], [7.42228, 1.479, 3.374752], [4.909105, -0.0, 4.106116], [-0.82285, 1.479, 4.285149], [9.028069, 0.0, 5.114066], [2.720366, 1.479, 4.891081], [7.477455, 0.0, 1.826551], [1.420904, 1.479, 1.797238], [3.070388, -0.0, 3.768243], [9.313588, 1.479, 3.989229], [10.689152, 0.0, 1.204716], [4.404873, 1.479, 1.028164], [0.082178, 0.0, 4.548698], [5.926643, 1.479, 4.458917]]}}], "superlattice": {"thicknesses_A": {"β-Al₁.₂₅Ga₀.₇₅O₃": 13.8, "β-Al₁.₂₅In₀.₂₅Ga₀.₅O₃": 14.1}, "atoms_held": [1, 4, 7, 10, 13, 16, 19, 21, 23, 25, 26, 28, 31, 34, 37, 39, 41, 44, 46, 48, 51, 53, 54, 56, 58, 60, 63, 66, 69, 72, 75, 78, 80, 82, 85, 88, 91, 93, 95, 98], "structure_before_relaxing_A": {"symbols": ["O", "O", "O", "O", "O", "O", "O", "O", "O", "O", "O", "O", "O", "O", "O", "O", "O", "O", "O", "O", "O", "O", "O", "O", "O", "O", "O", "O", "O", "O", "Al", "Al", "Al", "Al", "Al", "Al", "Al", "Al", "Al", "Al", "Al", "Al", "Al", "Ga", "Ga", "Ga", "Ga", "Ga", "Ga", "Ga", "O", "O", "O", "O", "O", "O", "O", "O", "O", "O", "O", "O", "O", "O", "O", "O", "O", "O", "O", "O", "O", "O", "O", "O", "O", "O", "O", "O", "O", "O", "In", "In", "Al", "Al", "Al", "Al", "Al", "Al", "Al", "Al", "Al", "Al", "Ga", "Ga", "Al", "Al", "Al", "Ga", "Ga", "Ga"], "cell": [[11.975, 0.0, 0.0], [0.0, 2.958, 0.0], [5.137002, 0.0, 27.919018]], "positions": [[1.77551, 0.0, 0.654112], [12.34803, 0.0, 6.170246], [10.94555, 0.0, 11.68638], [7.805622, 1.479, 0.640788], [6.403142, 1.479, 6.156922], [5.000662, 1.479, 11.673056], [5.653427, 0.0, 1.434917], [4.250947, 0.0, 6.951051], [2.848467, 0.0, 12.467185], [11.550552, 1.479, 1.408937], [10.148072, 1.479, 6.925071], [8.745592, 1.479, 12.441205], [9.306945, 0.0, 2.388745], [7.904465, 0.0, 7.904879], [6.501985, 0.0, 13.421013], [3.261224, 1.479, 2.412826], [1.858744, 1.479, 7.92896], [12.431264, 1.479, 13.445094], [1.291428, 0.0, 3.087577], [11.863948, 0.0, 8.603711], [7.324109, 1.479, 3.107372], [5.921629, 1.479, 8.623506], [4.928849, 0.0, 4.078783], [3.526369, 0.0, 9.594917], [10.93236, 1.479, 4.078169], [9.52988, 1.479, 9.594303], [8.811612, 0.0, 4.920395], [7.409132, 0.0, 10.436529], [2.761918, 1.479, 4.868961], [13.334438, 1.479, 10.385095], [7.490085, 0.0, 1.754527], [6.087605, 0.0, 7.270661], [4.685125, 0.0, 12.786795], [1.427447, 1.479, 1.753125], [11.999967, 1.479, 7.269259], [10.597487, 1.479, 12.785393], [3.104338, 0.0, 3.74991], [13.676858, 0.0, 9.266044], [9.116916, 1.479, 3.78177], [7.714436, 1.479, 9.297904], [10.609317, 0.0, 1.13047], [9.206837, 0.0, 6.646604], [7.804357, 0.0, 12.162738], [4.616356, 1.479, 1.125934], [3.213876, 1.479, 6.642068], [13.786396, 1.479, 12.158202], [11.945105, 0.0, 4.397177], [10.542625, 0.0, 9.913311], [5.962082, 1.479, 4.386839], [4.559602, 1.479, 9.902973], [9.602715, 0.0, 17.258967], [8.269996, 0.0, 22.91044], [3.777494, 1.479, 17.083069], [14.419775, 1.479, 22.734542], [13.230393, 0.0, 17.952103], [11.897674, 0.0, 23.603576], [7.42964, 1.479, 18.083577], [6.096921, 1.479, 23.73505], [5.352898, 0.0, 19.204783], [15.995179, 0.0, 24.856256], [11.015588, 1.479, 19.069996], [9.682869, 1.479, 24.721469], [10.396732, 0.0, 14.130341], [9.064013, 0.0, 19.781814], [7.731294, 0.0, 25.433287], [4.582439, 1.479, 14.339351], [15.22472, 1.479, 19.990824], [13.892001, 1.479, 25.642297], [14.044264, 0.0, 15.070715], [12.711545, 0.0, 20.722188], [11.378826, 0.0, 26.373661], [8.312309, 1.479, 15.249748], [6.97959, 1.479, 20.901221], [5.646871, 1.479, 26.552694], [6.188228, 0.0, 16.078665], [4.855509, 0.0, 21.730138], [15.49779, 0.0, 27.381611], [11.855525, 1.479, 15.85568], [10.522806, 1.479, 21.507153], [9.190087, 1.479, 27.158626], [15.279895, 0.0, 18.442623], [13.947176, 0.0, 24.094096], [9.223344, 1.479, 18.41331], [7.890625, 1.479, 24.064783], [12.205547, 0.0, 14.732842], [10.872828, 0.0, 20.384315], [9.540109, 0.0, 26.035788], [6.473747, 1.479, 14.953828], [5.141028, 1.479, 20.605301], [15.783309, 1.479, 26.256774], [6.516592, 0.0, 17.820788], [5.183873, 0.0, 23.472261], [12.207313, 1.479, 17.644236], [10.874594, 1.479, 23.295709], [9.217337, 0.0, 15.513297], [7.884618, 0.0, 21.16477], [6.551899, 0.0, 26.816243], [3.086802, 1.479, 15.423516], [13.729083, 1.479, 21.074989], [12.396364, 1.479, 26.726462]]}, "structure_after_relaxing_A": {"symbols": ["O", "O", "O", "O", "O", "O", "O", "O", "O", "O", "O", "O", "O", "O", "O", "O", "O", "O", "O", "O", "O", "O", "O", "O", "O", "O", "O", "O", "O", "O", "Al", "Al", "Al", "Al", "Al", "Al", "Al", "Al", "Al", "Al", "Al", "Al", "Al", "Ga", "Ga", "Ga", "Ga", "Ga", "Ga", "Ga", "O", "O", "O", "O", "O", "O", "O", "O", "O", "O", "O", "O", "O", "O", "O", "O", "O", "O", "O", "O", "O", "O", "O", "O", "O", "O", "O", "O", "O", "O", "In", "In", "Al", "Al", "Al", "Al", "Al", "Al", "Al", "Al", "Al", "Al", "Ga", "Ga", "Al", "Al", "Al", "Ga", "Ga", "Ga"], "cell": [[11.975, 0.0, 0.0], [0.0, 2.958, 0.0], [5.137002, 0.0, 27.919018]], "positions": [[1.762253, 0.0, 0.585022], [12.34803, 0.0, 6.170246], [10.923491, 0.0, 11.709784], [7.777805, 1.479, 0.644971], [6.403142, 1.479, 6.156922], [5.030404, 1.479, 11.694768], [5.641064, 0.0, 1.394505], [4.250947, 0.0, 6.951051], [2.870484, 0.0, 12.500073], [11.563748, 1.479, 1.445274], [10.148072, 1.479, 6.925071], [8.735685, 1.479, 12.44959], [9.301853, 0.0, 2.386126], [7.904465, 0.0, 7.904879], [6.554942, 0.0, 13.483402], [3.259157, 1.479, 2.38695], [1.858744, 1.479, 7.92896], [12.423198, 1.479, 13.446339], [1.296549, 0.0, 3.076409], [11.863948, 0.0, 8.603711], [7.318829, 1.479, 3.105247], [5.921629, 1.479, 8.623506], [4.929578, 0.0, 4.064402], [3.526369, 0.0, 9.594917], [10.928141, 1.479, 4.086324], [9.52988, 1.479, 9.594303], [8.811612, 0.0, 4.920395], [7.408574, 0.0, 10.442192], [2.761918, 1.479, 4.868961], [13.342883, 1.479, 10.396063], [7.478456, 0.0, 1.761208], [6.087605, 0.0, 7.270661], [4.730988, 0.0, 12.830261], [1.43975, 1.479, 1.712505], [11.999967, 1.479, 7.269259], [10.568782, 1.479, 12.818048], [3.097044, 0.0, 3.740792], [13.676858, 0.0, 9.266044], [9.116681, 1.479, 3.783393], [7.714436, 1.479, 9.297904], [10.637114, 0.0, 1.158739], [9.206837, 0.0, 6.646604], [7.807431, 0.0, 12.172469], [4.598256, 1.479, 1.08504], [3.213876, 1.479, 6.642068], [13.799831, 1.479, 12.170051], [11.945105, 0.0, 4.397177], [10.542677, 0.0, 9.928703], [5.962082, 1.479, 4.386839], [4.565628, 1.479, 9.920349], [9.580419, 0.0, 17.248357], [8.269996, 0.0, 22.91044], [3.809535, 1.479, 17.070971], [14.419775, 1.479, 22.734542], [13.230393, 0.0, 17.952103], [11.89458, 0.0, 23.590622], [7.42964, 1.479, 18.083577], [6.104332, 1.479, 23.747382], [5.352898, 0.0, 19.204783], [15.977679, 0.0, 24.837707], [11.015588, 1.479, 19.069996], [9.697695, 1.479, 24.740319], [10.417195, 0.0, 14.166134], [9.064013, 0.0, 19.781814], [7.757995, 0.0, 25.459685], [4.577394, 1.479, 14.171372], [15.22472, 1.479, 19.990824], [13.881074, 1.479, 25.666011], [14.077278, 0.0, 15.130247], [12.711545, 0.0, 20.722188], [11.432879, 0.0, 26.387268], [8.272821, 1.479, 15.205791], [6.97959, 1.479, 20.901221], [5.615656, 1.479, 26.516682], [6.156221, 0.0, 16.04426], [4.855509, 0.0, 21.730138], [15.452187, 0.0, 27.347196], [11.866163, 1.479, 15.870903], [10.522806, 1.479, 21.507153], [9.290519, 1.479, 27.22055], [15.279895, 0.0, 18.442623], [13.924329, 0.0, 24.100436], [9.223344, 1.479, 18.41331], [7.90894, 1.479, 24.074679], [12.248092, 0.0, 14.769751], [10.872828, 0.0, 20.384315], [9.583828, 0.0, 26.078265], [6.415225, 1.479, 14.900381], [5.141028, 1.479, 20.605301], [15.758171, 1.479, 26.223431], [6.505611, 0.0, 17.802128], [5.183873, 0.0, 23.472261], [12.216851, 1.479, 17.651614], [10.874594, 1.479, 23.295709], [9.186339, 0.0, 15.50771], [7.884618, 0.0, 21.16477], [6.522789, 0.0, 26.776107], [3.15869, 1.479, 15.379175], [13.729083, 1.479, 21.074989], [12.424508, 1.479, 26.818008]]}}, "run_times": ["r²SCAN relaxation of a strained layer in the DFT code, 2 runs (20 atoms): 23 to 36 s each on 16 vCPUs (AMD EPYC).", "r²SCAN bands and permittivity of a strained layer in the DFT code, 2 runs (20 atoms): 89 to 93 s each on 16 vCPUs (AMD EPYC).", "r²SCAN, HSE06, dielectric-dependent hybrid and spin–orbit levels of a strained layer in the DFT code, 2 runs (20 atoms): 55 to 115 s each on 16 vCPUs (AMD EPYC).", "r²SCAN relaxation of the superlattice (100 atoms): 68 s on 16 vCPUs (AMD EPYC)."]}